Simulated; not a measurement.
{"formula": "BaCd2As2", "space_group": "P-3m1", "property": "point defect", "of": {"defect": "As vacancy"}, "method": {"name": "HSE06 supercell at one k-point, with the atoms held where r²SCAN+rVV10 left them after a search in PBEsol, and corrected for its size", "program": "VASP 6.6.1, with our DFT code for the band gap and the permittivities, and pydefect 0.10.1 for the correction", "known_error": "Seven anion vacancies' levels were 0.5 eV from measured ones on average."}, "notes": ["Charges from +3 to +1 were calculated, in a supercell of 50 atoms whose images lie 11.0 Å apart. There, at one mean-value k-point, away from Γ, VASP relaxed six defect structures with PBEsol, and then, with r²SCAN+rVV10, the best at each charge that the defect held. A relaxation stops, often at its first step in the second functional, once it is predicted to gain under 4 meV more in the first or 8 meV in the second, and that gain is counted. One that runs out of steps may have up to 50 meV left. The size correction (after Kumagai and Oba) uses a static permittivity of 19 to 23 by axis.", "A shallow level's depth isn't the hybrid's own, since the model takes its mass and permittivity from the study in r²SCAN."], "caution": "Some of these results are doubtful; see the notes after them.", "values": {"host_band_gap_eV": 0.98, "stable_charges": [1, 0], "further_charges_may_be_stable": true, "transition_levels": [{"charges": "+1/0", "above_valence_band_eV": 0.98, "below_conduction_band_eV": 0.0, "kind": "shallow donor"}]}, "structure": {"cell": {"a": 4.521, "c": 7.688}, "sites": [["Ba", "1a", 0, 0, 0], ["Cd", "2d", "1/3", "2/3", 0.3708], ["As", "2d", "1/3", "2/3", 0.7367]], "relaxed_in": "r²SCAN+rVV10", "starting_structure": "a calculated one from the Materials Project"}, "ground_state": {"method": "r²SCAN+rVV10", "program": "our DFT code", "energy_above_hull_meV_per_atom": 0, "magnetic_order": "none"}, "notes_on_the_results": {"notes": ["VASP then ran HSE06 on two of the defect's structures and on the perfect cell, with the atoms held. Those are the states that were stable in r²SCAN or might become so, and the hybrid hasn't tested any other charge. The valence-band top is the perfect cell's highest level, moved by r²SCAN's step from its k-point to the true top, and the gap of 1.0 eV is HSE06's by our DFT code.", "As the Fermi level rises through the gap, the defect's charge goes from +1 to 0. (+1/0) is shallow: no supercell had that charge, and a hydrogen-like model with a calculated band mass of 0.12 free-electron masses binds it by under 0.01 eV. No negative state was found to be stable in the gap.", "Counting from the valence-band top, the study from r²SCAN+rVV10's energies, in the same gap, has (+1/0) shallow, under 0.01 eV from the conduction-band bottom by a hydrogen-like model.", "At a charge of +1, its 4 nearest Cd (at first 2.74 to 2.81 Å away) move by up to 0.4 Å inwards, and its 3 nearest Ba (at first 3.30 Å away) move about 0.05 Å outwards.", "No run was made at a charge of 0, so a deeper state there isn't ruled out. No run was made at a negative charge, since the search stops where PBEsol shows no level of the defect's own for more electrons, so such a state isn't ruled out.", "The remaining notes are on the crystal's structure and ground state.", "Learned potentials relaxed some other structures of this formula and put them higher, and DFT didn't calculate them, so one may still be lower.", "At its size, the gap in r²SCAN+rVV10 is typically 20 to 40% too narrow, by our tests, and can be under half the real one."]}, "run_times": {"this_property": ["Our DFT code, r²SCAN single point, 2 runs (5 atoms): 4 s (75 k-points) and 6 s (320 k-points) on 4 vCPUs (AMD EPYC).", "Our DFT code, r²SCAN single point with band energies, 5 runs (5 atoms, 196 k-points): from 5 s (bands at 6 k-points) to 11 s (bands at 118 k-points) on 4 vCPUs (AMD EPYC), summing to 35 s.", "Our DFT code, HSE06 single point with band energies (5 atoms, 144 k-points, bands at 1 k-point): 22 s on 16 vCPUs (AMD EPYC).", "Our DFT code, r²SCAN single point with band energies (5 atoms, 196 k-points, bands at 4 k-points): 13 s on 4 vCPUs (Intel Xeon).", "Our DFT code, r²SCAN DFPT Γ-point phonons, permittivity and Born charges with their ground state (5 atoms, 320 k-points, 845-point k-mesh for the density and further k-points of its own for the field's response): 42 s on 16 vCPUs (AMD EPYC).", "pydefect, finite-size charge corrections, 11 runs: 2 to 3 s each on 4 vCPUs, summing to 26 s.", "Its runs, timed or not, include those on the perfect crystal, and the semilocal search for the defect's structures."]}}